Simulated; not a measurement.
{"formula": "Rb3TlAu6Se5", "space_group": "P31m", "property": "orbital make-up of the electronic states", "method": {"name": "r²SCAN+rVV10, with Löwdin's projections of the states", "program": "our DFT code", "known_error": "In our tests on 61 crystals, our DFT code and VASP agreed within 0.05 eV on a centre and 1 point on a share nine times in ten, but another choice of orbitals often changes a share by 10 to 60% of itself, and typically moves a centre by 0.1 eV, or by 0.3 for an early metal's d and 0.7 for a metal's p."}, "notes": ["Our DFT code projects the states on free atoms' orbitals, made orthogonal by Löwdin's method, and our own script averages over energy, so counts and shares are approximate.", "A shell's centre is the mean energy of the middle 80% of its filled states, over all its element's atoms, and its marks are the means around their 10% and 90% points. Its count includes its share of the bonds, so a formally empty shell has one too.", "Energies are from the valence-band top, and states are counted down to −12 eV, or −17 for Rb 4p, Tl 6s, Tl 6p and Se 4p. A shell may have gaps between its marks, so its centre is a mean and needn't be a level. Weight in a distant band can pull a mark far out, and the centre too.", "The shares of the highest filled and the lowest empty state are means over any states that are degenerate with them. Those within 0.3 eV can differ, since a flatter band nearby can outweigh that state.", "These states are calculated without spin–orbit coupling, which would split Au 5d, Rb 4p, Se 4p and Tl 6p.", "The remaining notes are on the crystal's structure and ground state.", "The gap in r²SCAN+rVV10 is typically 20 to 30% too narrow, by our tests.", "With spin–orbit coupling a gap in r²SCAN+rVV10 is usually too narrow, so it needn't be nearer the real one than the gap without."], "caution": "Some of these results are doubtful; see the notes after them.", "structure": {"cell": {"a": 10.167, "c": 5.065}, "sites": [["Rb", "3c", 0.3915, 0, 0], ["Tl", "1a", 0, 0, 0.4305], ["Au", "6d", 0.1687, 0.7177, 0.5288], ["Se", "2b", "1/3", "2/3", 0.2506], ["Se", "3c", 0.7592, 0, 0.8151]], "relaxed_in": "r²SCAN+rVV10", "starting_structure": "a calculated one, made by putting other elements into a structure from the Materials Project or the Crystallography Open Database and relaxing it with the learned potential PET-OMat"}, "values": {"filled_shells": {"Rb 4p": {"electrons_per_atom": 6.0, "centre_eV": -10.78, "lower_mark_eV": -10.9, "upper_mark_eV": -10.7}, "Tl 6s": {"electrons_per_atom": 1.9, "centre_eV": -4.1, "lower_mark_eV": -5.5, "upper_mark_eV": -0.6}, "Tl 6p": {"electrons_per_atom": 1.1, "centre_eV": null, "lower_mark_eV": null, "upper_mark_eV": -0.1}, "Au 5d": {"electrons_per_atom": 9.6, "centre_eV": -3.07, "lower_mark_eV": -4.7, "upper_mark_eV": -1.7}, "Se 4p": {"electrons_per_atom": 4.7, "centre_eV": -2.49, "lower_mark_eV": -5.4, "upper_mark_eV": -0.3}}, "shares_within_0.3_eV_of_the_valence_band_top_percent": {"Se 4p": 61, "Au 5d": 20, "Tl 6p": 6, "Tl 6s": 6, "the rest": 7}, "shares_within_0.3_eV_of_the_conduction_band_bottom_percent": {"Tl 6p": 8, "Se 4p": 6, "Au 5d": 1, "Tl 6s": 1, "the rest": 83}, "shares_of_the_highest_filled_state_percent": {"Se 4p": 58, "Au 5d": 16, "Tl 6p": 12, "Tl 6s": 11, "the rest": 3}, "shares_of_the_lowest_empty_state_percent": {"Se 4p": 4, "Tl 6p": 2, "Tl 6s": 1, "Au 5d": 1, "the rest": 92}}, "ground_state": {"method": "r²SCAN+rVV10", "program": "our DFT code", "energy_above_hull_meV_per_atom": 32, "magnetic_order": "none"}, "notes_on_the_results": {"notes": ["Part of Tl 6p lies far down, among the s bands, which pull its lower mark down to −11.5 eV, and can pull its centre too, which comes out at −2.46 eV, so neither is given as a value.", "The highest energy at which Rb 4p holds most of the states is −10.69 eV, and the next band begins 0.25 eV above that.", "The rest of the states lies in shells that aren't named, such as most elements' outer s, or in no orbital, as between the atoms. At the conduction-band bottom it is so large that the named shells are a poor description. Most metals' empty p shells aren't projected on, so their neighbours' counts and shares take in part of that weight."]}, "run_times": {"this_property": ["Our DFT code, r²SCAN+rVV10 single point with density of states (15 atoms, 45 k-points, 539-point k-mesh for the density of states): 1.7 min on 16 vCPUs (Intel Xeon)."]}}